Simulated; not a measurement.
{"formula": "SrHfSb2", "space_group": "R3m", "property": "band gap", "method": {"name": "HSE06, without phonons or spin–orbit coupling, but for the values that name the coupling", "program": "dft", "known_error": "In our tests HSE06 closed several narrow gaps, of up to 0.3 eV, and an optical one of 0.75 eV. A zero can also be false where the real crystal has a lower symmetry."}, "structure": {"cell": {"a": 4.243, "c": 23.065}, "sites": [["Sr", "3a", 0, 0, 0], ["Hf", "3a", 0, 0, 0.17], ["Sb", "3a", 0, 0, 0.5718], ["Sb", "3a", 0, 0, 0.7652]], "relaxed_in": "r²SCAN+rVV10", "starting_structure": "a calculated one from the Alexandria database"}, "values": {"band_gap_eV": 0.0, "band_gap_with_spin_orbit_eV": 0.0}, "ground_state": {"method": "r²SCAN+rVV10", "program": "dft", "energy_above_hull_meV_per_atom": 53, "band_gap_eV": 0.0, "band_gap_with_spin_orbit_eV": 0.0, "magnetic_order": "none"}, "notes_on_the_results": {"notes": ["When HSE06 is made self-consistent with spin–orbit coupling, there is still no gap.", "The remaining notes are on the crystal's structure and ground state.", "The crystal lies 53 meV per atom above another structure of this formula, one from Alexandria in space group R-3m."]}, "run_times": {"this_property": ["HSE06 single point with band energies (4 atoms, 196 k-points, bands at 3 k-points): 30 s on 16 vCPUs (Intel Xeon).", "r²SCAN+SOC single point with band energies (4 atoms, 256 k-points, with a search for the band edges over many further k-points): 7 s on 16 vCPUs (AMD EPYC).", "HSE06+SOC single point with band energies (4 atoms, 196 k-points, bands at 2 k-points): 8.5 min on 16 vCPUs (Intel Xeon).", "r²SCAN single point, 2 runs (4 atoms): 4 s (81 k-points) and 27 s (2,048 k-points) on 4 vCPUs (AMD EPYC).", "r²SCAN single point with band energies (4 atoms, 400 k-points, bands at 213 k-points): 20 s on 4 vCPUs (AMD EPYC).", "Together these used 2.5 vCPU-hours."]}}